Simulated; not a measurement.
{"series": "Metals at charge +2 in amorphous GeO₂", "what_changes": "the metal", "about": "These values are gathered from the members' own records, and the series may have further members that aren't given here. A pair of members is compared in the methods that have both. The methods disagree on it if two put it in opposite orders, each by more than any stated margin, and it's otherwise too close to tell if one is within that margin. Signs are counted likewise. A percentage is null where the mean size is within the margin. Agreement between methods doesn't show that they're right.", "quantities": [{"quantity": "the barrier to moving 10 Å from the lowest site, in eV", "methods_and_checks": ["Plane-wave PAW DFT, at Γ, as means over one to four periodic amorphous cells. The cells were quenched by a learned potential, or built by bond switching with an assumed chemistry and annealed by one, and then relaxed by DFT. r²SCAN found the structures. The other methods are single points at its lowest sites and its one or two highest tops, and may themselves prefer others. DD-PBE0 is PBE0 with 1/ε∞ of exact exchange. The guest is one added atom, and a charge is the whole cell's. The barriers missed their check, as singly charged ions' barriers in SiO₂ and As₂Se₃ were about a quarter too low, and most other films and charges are unchecked. Cells scatter by about 20%, and barriers over 2.8 eV are usually too high, as lower chains are missed."], "members": [{"member": "Mg", "r²SCAN+rVV10": 1.44, "PBEsol": 1.28, "HSE06": 1.42}, {"member": "Ca", "r²SCAN": 1.05, "r²SCAN+rVV10": 1.04, "PBEsol": 1.04, "HSE06": 1.07, "DD-PBE0": 1.15}, {"member": "Ti", "note": "Some have doubts on their state or path.", "r²SCAN": 3.99, "r²SCAN+rVV10": 3.98, "PBEsol": 3.8, "HSE06": 4.13, "DD-PBE0": 4.3}, {"member": "Mn", "r²SCAN": 1.27, "r²SCAN+rVV10": 1.28, "HSE06": 1.27, "DD-PBE0": 1.38}, {"member": "Co", "r²SCAN": 1.37, "r²SCAN+rVV10": 1.38, "PBEsol": 1.3, "HSE06": 1.37, "DD-PBE0": 1.49}, {"member": "Ni", "r²SCAN": 1.57, "PBEsol": 1.33}, {"member": "Zn", "r²SCAN": 1.39, "r²SCAN+rVV10": 1.38, "PBEsol": 1.19, "HSE06": 1.41, "DD-PBE0": 1.54}, {"member": "Sr", "note": "r²SCAN's cells give 0.58 and 0.85.", "r²SCAN": 0.71, "r²SCAN+rVV10": 0.73, "PBEsol": 0.72, "HSE06": 0.7, "DD-PBE0": 0.71}, {"member": "Zr", "note": "Some have doubts on their state or path.", "r²SCAN": 4.95, "r²SCAN+rVV10": 4.88, "PBEsol": 4.5, "HSE06": 5.27, "DD-PBE0": 5.62}, {"member": "Cd", "r²SCAN+rVV10": 1.21, "PBEsol": 1.11, "HSE06": 1.15}, {"member": "Sn", "r²SCAN": 0.83, "r²SCAN+rVV10": 0.82, "PBEsol": 0.79, "DD-PBE0": 0.91}, {"member": "Ba", "note": "r²SCAN's cells give 0.93 and 0.77.", "r²SCAN+rVV10": 0.86, "PBEsol": 0.8, "HSE06": 0.83}, {"member": "Hf", "note": "Some have doubts on their state or path.", "r²SCAN": 7.29, "r²SCAN+rVV10": 7.27, "PBEsol": 6.6, "HSE06": 7.51, "DD-PBE0": 8.19}, {"member": "W", "note": "Some have doubts on their state or path.", "r²SCAN": 5.9, "r²SCAN+rVV10": 5.8, "PBEsol": 5.38, "HSE06": 6.3, "DD-PBE0": 6.85}, {"member": "Pb", "note": "r²SCAN's cells give 0.61 and 0.93.", "r²SCAN+rVV10": 0.79, "PBEsol": 0.78, "HSE06": 0.75, "DD-PBE0": 0.76}]}]}